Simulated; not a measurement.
{"formula": "DyS2", "space_group": "P4/nmm", "property": "electric field gradients and quadrupole couplings", "method": {"name": "r²SCAN", "program": "our DFT code", "known_error": "In our tests on 74 crystals, 83 quadrupole couplings of various elements lay typically 10% from the measured ones, and within 25% four times in five, though small ones can be far off."}, "notes": ["The gradients are for atoms at rest. Vzz is the tensor's principal value of largest size. A coupling is the size of eQVzz/h, for the isotope's tabulated quadrupole moment Q (Stone, IAEA, INDC(NDS)-0833, 2021). A site's number counts its element's sites in the structure's order.", "In our tests on five metals of lanthanides with 4f in the core, each relaxed in both codes, our DFT code's and VASP's gradients at atoms other than the lanthanide and Pt differed by up to a quarter, and small ones and their asymmetries by more.", "Any hyperfine field from the 4f moments of Dy is left out.", "The remaining notes are on the crystal's structure and ground state.", "A real form can lie above another if it is made at high pressure or temperature. DFT can also misrank two forms, as r²SCAN puts rutile above anatase, and hcp Co above bcc.", "Dy is calculated as trivalent, with its 4f electrons held in the core, so their moment and levels are left out. Its PAW file is pslibrary's, regenerated with an added f projector that was set by agreement with VASP."], "structure": {"origin_choice": 2, "cell": {"a": 3.855, "c": 7.919}, "sites": [["Dy", "2c", 0.25, 0.25, 0.2733], ["S", "2a", 0.75, 0.25, 0], ["S", "2c", 0.25, 0.25, 0.6321]], "relaxed_in": "r²SCAN", "starting_structure": "a calculated one from the Materials Project"}, "values": {"sites": {"Dy": {"Vzz_1e21_V_per_m2": null}, "S1": {"Vzz_1e21_V_per_m2": -11.4, "asymmetry": 0.0, "Vzz_axis": "along c", "isotope": "33S", "quadrupole_coupling_size_MHz": 19.1, "highest_NQR_line_MHz": 9.56}, "S2": {"Vzz_1e21_V_per_m2": -3.28, "asymmetry": 0.0, "Vzz_axis": "along c (towards a neighbouring Dy)", "isotope": "33S", "quadrupole_coupling_size_MHz": 5.5, "highest_NQR_line_MHz": 2.75}}}, "ground_state": {"method": "r²SCAN", "program": "our DFT code", "energy_above_hull_meV_per_atom": 79, "magnetic_order_without_4f_moments": "none"}, "notes_on_the_results": {"notes": ["In 10²¹ V/m², Vzz comes out as −1.98 (asymmetry 0.00) at Dy. That isn't given as a value, since the 4f electrons are frozen as a round shell, which leaves out their own gradient.", "By Löwdin's projections, S1's p orbital along the axis of Vzz holds 1.62 electrons, and the two across it 1.36 each on average; S2's p orbital along the axis of Vzz holds 1.64 electrons, and the two across it 1.57 each on average. These counts move charge from anions to cations, so they compare only between sites with like neighbours, and to about 0.03 electron. In our tests such counts followed large changes of a gradient, but not always those of about 10%.", "The remaining notes are on the crystal's structure and ground state.", "Another structure of this formula, one built by analogy with a form of TbS₂, in space group P2_1/c, lies 70 meV per atom below the crystal."]}, "run_times": {"this_property": ["Our DFT code, r²SCAN single point with electric field gradients (6 atoms, 3,150 k-points): 6 s on 16 vCPUs (AMD EPYC).", "Our DFT code, r²SCAN single point with electric field gradients (6 atoms, 1,568 k-points): 12 s on 4 vCPUs (AMD EPYC).", "Our DFT code, r²SCAN single point (6 atoms, 810 k-points): 11 s on 4 vCPUs (AMD EPYC).", "Together these used 3.1 vCPU-minutes."]}}